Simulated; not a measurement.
{"formula": "WFe4Pd", "space_group": "F-43m", "property": "plasma frequency and Fermi velocity", "method": {"name": "r²SCAN", "program": "The DFT code and BoltzTraP2 26.3.1", "known_error": "In our tests on 28 metals, its plasma frequencies missed the measured ones by 13% in the median and were mostly too high, most of all in the magnets Fe and FeSn, at 1.7 and 2.6 times the measured."}, "notes": ["BoltzTraP2 interpolated the bands from 104 irreducible k-points. The sums over the Fermi surface are at 300 K, without spin–orbit coupling. The plasma frequency is Drude's, unscreened. All electrons are taken to have one mean free path λ, which isn't calculated. Correlations that make electrons heavier are left out.", "These are the figures of the magnetic order that is given, and can change much with that order.", "The remaining notes are on the crystal's structure and ground state.", "r²SCAN puts the magnetic metals Cr, Fe and Co too low in energy beside many of their compounds, so one that has been made can seem unstable, most of all where that element is among its competing phases.", "The magnetic orders were compared without spin–orbit coupling, which is strong on W, and can change which is lowest.", "r²SCAN can give a metal moments that are too large, or that the real one lacks, and can choose the wrong order."], "structure": {"cell": {"a": 6.727}, "sites": [["W", "4a", 0, 0, 0], ["Fe", "16e", 0.6259, 0.6259, 0.6259], ["Pd", "4c", 0.25, 0.25, 0.25]], "relaxed_in": "r²SCAN", "starting_structure": "a calculated one from the Alexandria database"}, "values": {"plasma_frequency_eV": 3.72, "rms_fermi_velocity_1e5_m_per_s": 3.16, "resistivity_times_mean_free_path_1e-16_ohm_m2": 11.9, "spin_polarisation_of_current_percent": -4}, "ground_state": {"method": "r²SCAN", "program": "dft", "energy_above_hull_meV_per_atom": 158, "magnetic_order": "ferrimagnetic"}, "notes_on_the_results": {"notes": ["The mean plasma frequency is 2.58 eV for the majority spin and 2.68 eV for the minority spin, which add in squares. In these sums the two spins have 0.23 and 0.44 states per eV and atom, with root-mean-square velocities of 3.76 and 2.81 × 10⁵ m/s. With one relaxation time, the current's spin polarisation is 4%, in favour of the minority spin."]}, "run_times": {"this_property": ["r²SCAN single point with band energies, 2 runs (6 atoms, 11×11×11 k-mesh, spin-polarised): 23 s (bands at 45 k-points) and 32 s (bands at 104 k-points) on 4 vCPUs (AMD EPYC).", "r²SCAN single point with band energies (6 atoms, 11×11×11 k-mesh, bands at 320 k-points, spin-polarised): 21 s on 16 vCPUs (AMD EPYC).", "BoltzTraP2, band interpolation and Boltzmann transport, 2 runs (6 atoms, 8 bands): 6 s (45 irreducible k-points) and 6 s (104 irreducible k-points) on 4 vCPUs (Intel Xeon).", "Together these used 10 vCPU-minutes."]}}